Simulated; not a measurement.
{"formula": "Sr2RhIr2", "space_group": "Immm", "property": "phonon-limited electrical resistivity", "method": {"name": "An attempt at harmonic phonons and their coupling to each spin's electrons by linear response in PBEsol, without spin–orbit coupling, and then at the Boltzmann equation with the spins held as they came out, whose result our own script scales to the converged plasma energies", "program": "dft"}, "notes": ["Magnons and disorder of the spins are left out. They add to the resistivity and mix the two spins' currents, the more so the nearer the ordering temperature is, which isn't calculated here. Spin–orbit coupling, which mixes the spins, is left out too, and may matter with Ir.", "These numbers are for spins that are held in order, which can itself make directions differ. If the real crystal orders only below 300 K, or not at all, then at 300 K its current isn't polarised, and any disordered moments may scatter more than the phonons do.", "It's in PBEsol since we don't run r²SCAN's linear response on magnets.", "The remaining notes are on the crystal's structure and ground state.", "The magnetic orders were compared without spin–orbit coupling, which is strong on Rh, and can change which is lowest.", "r²SCAN can give a metal moments that are too large, or that the real one lacks, and can choose the wrong order."], "caution": "Some of these results are doubtful; see the notes after them.", "structure": {"cell": {"a": 4.705, "b": 4.959, "c": 9.701}, "sites": [["Sr", "4i", 0, 0, 0.3078], ["Rh", "2b", 0, 0.5, 0.5], ["Ir", "4g", 0, 0.2536, 0]], "relaxed_in": "r²SCAN", "starting_structure": "a calculated one from the Alexandria database"}, "values": {"resistivity_300K_microohm_cm": null}, "ground_state": {"method": "r²SCAN", "program": "dft", "energy_above_hull_meV_per_atom": 13, "magnetic_order": "antiferromagnetic"}, "notes_on_the_results": {"notes": ["No value is given. PBEsol loses or turns 50% of its moments, so the response would be of another state than the ground state's. Either state may be the real one.", "Its moments change by 100% with the smearing and k-points of the linear response, so they are too fragile for it. The run's numbers follow all the same. They may be far off.", "The DFT code relaxed the crystal again in PBEsol, starting from the ground state's magnetic order, where its volume is 2.8% smaller. The moments within its atoms' spheres are 47% below the ground state's. Linear response gave its harmonic phonons and their coupling to each spin's electrons, on a mesh that stands for a supercell 11 Å wide.", "With the spins held as they came out, the Boltzmann equation gives a perfect crystal 23.1 μΩ cm from phonons at 300 K, as the inverse of its mean conductivity. It is 18.3 along a, 13.7 along b and 403 along c. The mean free path, weighted by the current, is 6.77 nm.", "Carriers, in PBEsol: those of each spin have a plasma energy of 3.83 eV and 0.56 states per eV per atom, with λ = 0.52 and λ_tr = 0.68. λ_tr counts each collision by how much it turns the current.", "The two spins conduct alike along every direction, so the current isn't polarised.", "By Drude's formula, the resistivity is scaled from the plasma energies on the Fermi surface's mesh to the converged ones. On half as many points along each axis of that mesh, it differs by up to 15%. For a spin that carries much of the current, the density of states on the mesh for the Fermi surface is 9% below the converged one, so λ is probably about as much too low. The phonons' own mesh wasn't refined. The phonons were calculated directly at none of the wavevectors that would double the magnetic cell, so an instability there could be missed."], "on_the_method": {"known_error": "It leaves out magnons and disorder of the spins, and in our tests it gave 0.24 to 0.79 times the measured resistivities of seven magnets that are ordered at 300 K, and Fe's current a polarisation of 21%, against 77% measured in a film (arXiv:2412.20531). Those runs had passed the checks that this one failed."}}, "run_times": {"this_property": ["PBEsol single point (10 atoms, 48 k-points, spin-polarised): 11 s on 4 vCPUs (Intel Xeon).", "PBEsol single point (10 atoms, 432 k-points, spin-polarised): 21 s on 16 vCPUs (Intel Xeon).", "PBEsol relaxation (10 atoms, 192 k-points, spin-polarised, 6 steps): 18 s on 16 vCPUs (Intel Xeon).", "PBEsol DFPT electron–phonon coupling with its ground state and Boltzmann resistivity (10 atoms, 243 k-points, 9-point q-mesh, 4,608-point fine k- and q-mesh, spin-polarised): 3.3 h on 60 vCPUs (Intel Xeon).", "Together these used 196 vCPU-hours."]}}